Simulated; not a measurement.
{"formula": "HfB12", "space_group": "Fm-3m", "property": "dilute substitutional solute", "of": {"solute": "Zr", "on_the_site_of": "Hf"}, "method": {"name": "r²SCAN supercell, relaxed in a fixed cell and corrected for its strain", "program": "dft", "known_error": "In pure non-magnetic metals, plain r²SCAN missed 22 measured heats of solution by 0.13 eV on average and up to 0.5, 32 changes of volume by 0.6 Å³ and up to 3.8, with transition metals' the worst, and 18 bindings with a vacancy by 0.07 eV and up to 0.2, and all three heats at saturation were 0.3 to 0.7 eV too high; no compound was checked."}, "notes": ["One atom of Zr took the place of one of Hf in a supercell of 104 atoms that repeats every 10.4 Å, and the atoms were relaxed in the fixed cell.", "The values leave out spin–orbit coupling."], "caution": "Some of these results are doubtful; see the notes after them.", "values": {"replaces": "Hf", "heat_of_solution_from_its_element_eV": -3.64, "chemical_potential_of_the_replaced_atom_for_that_heat_from_its_element_eV": -3.21, "heat_of_solution_at_saturation_eV": -0.45, "change_of_volume_Å3_per_solute_atom": 0.8, "strongest_binding_with_a_neighbouring_vacancy_eV": null}, "structure": {"cell": {"a": 7.373}, "sites": [["Hf", "4a", 0, 0, 0], ["B", "48i", 0.5, 0.1698, 0.1698]], "relaxed_in": "r²SCAN", "starting_structure": "a calculated one from the Materials Project"}, "ground_state": {"method": "r²SCAN", "program": "dft", "energy_above_hull_meV_per_atom": 52, "magnetic_order": "none"}, "notes_on_the_results": {"notes": ["With a lone vacancy of B, a check fails. It seems to shift the Fermi level of so small a supercell, which can make its energy far too high. So any figure below for the binding energy is only as calculated, and doesn't count as a value.", "Its heat of solution on Hf is −3.64 eV, counted from ω-Zr (space group P6/mmm, lower in r²SCAN than its usual form), so dissolving it gives off heat. By these energies the host lies above a mixture of other phases, and so can't grow in equilibrium. The conditions that those would set stand in for its growth, with a chemical potential, counted from the element at 0 K, of −3.21 eV for Hf. At saturation the heat on Hf is −0.45 eV, with chemical potentials, counted from the elements at 0 K, of −3.19 eV for Zr and −3.21 eV for Hf, in equilibrium with solid HfB₂ from the Materials Project and solid ZrB₂ from the Materials Project. With little or no cost even then, it may dissolve far beyond the dilute limit, or form a compound that isn't listed. The other elements' sites weren't calculated, and may be cheaper. The host lies 52 meV per atom above its competing phases of other formulas, and is taken as level with them for the chemical potentials, which is a convention: setting them by the host and some of those phases could move a heat by many times that much.", "Relaxing moves the nearest atoms: 24 B by under 0.01 Å. The Zr stays on the site, and as nearest neighbours has 24 B at 2.74 Å. By the cell's stress and the host's bulk modulus, each atom of Zr would swell the crystal by 0.8 Å³, or 11% of a mean atom's volume. The Zr has next to no moment.", "Its binding energy with a vacancy of B at 2.74 Å is −1.17 eV, so they repel. There the Zr, which is on Hf, moves 0.03 Å towards the empty site. That is counted from the solute and the vacancy in cells of their own, with every cell corrected for its strain. In the cell that gives the binding of −1.17 eV, one Hf lies 5.1 Å away, about as far as the supercell reaches, yet its bond to one B, which is 5.1 Å from the defect, goes from 2.83 to 2.99 Å. So the distortion may be that of the defect and its copies together, and a lone one's may differ.", "No site between the atoms was calculated. Each cell was relaxed again after the Zr, or a lone vacancy's neighbour, had been pushed 0.3 Å off its place, so that no symmetry could hold it. That lowered the cell's energy by 0.20 eV for the pair with a vacancy of B at 2.74 Å and 1.41 eV for the lone vacancy of B, and the results above are for those forms. A lower form may still have been missed. Zero-point motion and the entropy of vibrations are left out."]}, "run_times": {"this_property": ["Choice of a supercell: 3 s on 16 vCPUs (AMD EPYC).", "r²SCAN single point (13 atoms, 12×12×12 k-mesh): 10 s on 4 vCPUs (AMD EPYC).", "r²SCAN single point, 2 runs (13 atoms, 12×12×12 k-mesh): 10 to 11 s each on 4 vCPUs (AMD EPYC).", "r²SCAN single point, 12 runs: from 19 s (104 atoms, 3×3×3 k-mesh, spin-polarised) to 4.9 min (103 atoms, 6×6×6 k-mesh) on 16 vCPUs (AMD EPYC), summing to 31 min.", "r²SCAN relaxation in a fixed cell, 11 runs (3×3×3 k-mesh): from 12 s (104 atoms, 4 steps) to 3.6 min (103 atoms, 23 steps) on 16 vCPUs (AMD EPYC), summing to 14 min.", "Together these used 12 vCPU-hours.", "Its runs, timed or not, include those on the perfect crystal, but not any shared ones behind its elements' energies and its competing phases."]}}